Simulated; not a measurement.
{"material": "amorphous Ge₃₀P₁₀S₄₀Se₂₀", "nominal_atomic_percent": {"Ge": 30.0, "P": 10.0, "S": 40.0, "Se": 20.0}, "how_its_cells_were_made": "A learned potential (a NEP) cooled 6 melts of about 100 atoms (starting temperature 1200 K) at 0.7 K/ps, under 0.3 GPa, and another, PET-MAD, annealed them. VASP, in r²SCAN+rVV10 without spin, then relaxed each glass's atoms and volume at 0 K. The melts were cooled under a load, which was chosen to bring six trial glasses near their measured densities. So fast a quench leaves more disorder than a real glass has, and the composition may really crystallise or unmix.", "cell": "Number 6 of 6. One cell's values scatter about the glass's.", "atoms_in_the_cell": {"Ge": 30, "P": 10, "S": 40, "Se": 20}, "structure": {"method": "A learned potential's quench, last relaxed in r²SCAN+rVV10 by our DFT code.", "cubic_cell_side_angstrom": 13.775, "positions_angstrom": {"Ge": [[0.88, 5.42, 8.34], [6.51, 5.94, 0.6], [6.11, 1.71, 5.09], [13.29, 3.05, 5.16], [0.63, 13.14, 11.47], [5.81, 2.65, 13.43], [11.98, 4.22, 2.27], [0.44, 8.6, 7.22], [2.47, 6.38, 0.74], [3.45, 7.7, 8.79], [7.15, 8.01, 4.25], [7.69, 11.4, 13.5], [12.23, 10.71, 5.42], [11.22, 4.64, 9.38], [10.18, 2.03, 3.5], [8.05, 8.79, 13.7], [11.35, 13.36, 12.95], [2.62, 2.61, 5.9], [6.9, 2.77, 2.78], [11.48, 9.76, 13.04], [7.58, 11.8, 8.6], [8.67, 6.39, 7.12], [2.5, 3.06, 12.9], [9.81, 2.65, 11.0], [9.3, 13.18, 5.76], [6.72, 9.0, 9.04], [2.44, 11.06, 3.0], [1.7, 11.8, 6.22], [4.73, 5.32, 6.76], [12.82, 7.27, 1.38]], "P": [[6.99, 4.97, 6.12], [12.26, 10.49, 10.96], [0.96, 6.64, 2.65], [2.88, 5.61, 9.63], [3.06, 1.25, 10.05], [7.46, 0.28, 10.75], [4.54, 8.84, 1.4], [1.73, 0.3, 8.46], [4.9, 10.96, 0.83], [13.32, 9.34, 3.8]], "S": [[13.69, 13.7, 9.42], [3.06, 12.52, 4.58], [0.49, 6.52, 6.43], [13.41, 0.4, 13.17], [11.65, 5.55, 0.56], [8.51, 1.0, 2.53], [4.6, 3.91, 12.14], [1.43, 8.69, 9.19], [11.44, 2.41, 9.49], [10.57, 5.21, 7.31], [1.87, 9.63, 5.83], [5.42, 10.97, 12.67], [11.59, 8.58, 2.8], [0.37, 4.61, 2.97], [8.0, 10.36, 10.29], [13.09, 5.74, 9.91], [10.61, 1.21, 5.54], [0.25, 10.93, 2.54], [9.96, 8.19, 12.65], [0.47, 10.93, 11.63], [13.37, 8.6, 13.51], [7.59, 3.96, 0.26], [7.63, 3.06, 6.39], [3.7, 9.2, 3.28], [3.16, 12.07, 1.1], [1.65, 2.68, 10.68], [6.09, 13.31, 9.31], [4.72, 8.99, 10.05], [6.65, 10.3, 7.22], [9.89, 4.9, 11.15], [12.17, 9.45, 7.31], [4.43, 7.53, 6.76], [1.2, 1.65, 4.51], [13.4, 12.58, 5.87], [9.09, 7.89, 5.6], [2.62, 12.15, 8.22], [2.93, 8.51, 0.08], [12.09, 1.98, 2.26], [6.74, 5.63, 4.2], [4.25, 4.33, 8.69]], "Se": [[2.95, 13.43, 11.67], [3.49, 4.54, 4.88], [7.61, 2.45, 10.14], [1.39, 5.33, 12.78], [11.05, 12.37, 10.82], [6.2, 0.44, 12.68], [6.61, 11.62, 2.03], [6.48, 7.33, 12.51], [10.1, 4.4, 3.7], [0.78, 3.17, 7.46], [6.96, 13.21, 5.53], [9.68, 12.76, 8.05], [4.47, 5.55, 1.82], [4.33, 1.27, 6.75], [10.89, 11.6, 0.76], [7.7, 6.84, 9.22], [8.19, 7.2, 1.87], [4.95, 1.77, 1.67], [9.85, 1.46, 13.09], [10.11, 11.3, 4.52]]}}, "density": {"method": "The volume that VASP's r²SCAN+rVV10 gave after the learned potential's quench.", "known_error": "It was about 4% under the measured density in 32 chalcogenide glasses and films.", "g_per_cm3": 3.4}, "thermal_conductivity": {"method": "Calculated by the harmonic theory of Allen and Feldman, in r²SCAN+rVV10 without spin, by our plane-wave PAW DFT code. That relaxed the cell's atoms again at its volume, to 0.003 eV/Å, and found its force constants by perturbation theory, at 300 eV and Γ. They were interpolated to 4×4×4 wavevectors, with the long-ranged forces of the Born charges. A mode's diffusivity sums its couplings to the others by the heat flux, and we gave that sum's delta function a Gaussian's standard deviation of 0.58 meV, which is four spacings of the lower half of the modes. The modes have Bose–Einstein statistics, and the structure is frozen at every temperature. Anharmonicity, the long free paths of sound waves, any electrons' heat and a film's interfaces are left out.", "known_error": "It usually reads low, and it failed its check on changes. For about 35 chalcogenide glasses and films at room temperature, it gave a median of about 0.75 of the measured value, and 0.6 to 1.15 for eight in ten. Most bulk selenides read about 0.7, as did Ge₂Sb₂Te₅, the best-measured film, while one laboratory's films and two Te-rich glasses mostly read high. It followed the changes among bulk Ge–Ga–Se glasses, but among like tellurides it did worse than assuming none. Other temperatures are unchecked, and many such glasses soften or crystallise below 600 K.", "at_300_k_w_per_m_k": 0.2, "along_x_y_and_z_at_300_k_w_per_m_k": [0.204, 0.225, 0.17], "by_temperature_w_per_m_k": {"100 K": 0.168, "150 K": 0.185, "200 K": 0.193, "250 K": 0.197, "300 K": 0.2, "400 K": 0.203, "500 K": 0.204, "600 K": 0.205}}, "dielectric_response": {"method": "Perturbation theory in r²SCAN+rVV10 by our DFT code, on one shifted k-point, with the ions' part from the harmonic modes at Γ. One soft mode can dominate that part in a cell.", "known_error": "These weren't checked against measurements, and defect levels in a quenched cell's gap can inflate them. In 99 chalcogenide cells the electronic constant was a median 6% above that of a method in VASP, and the static one 9%.", "electronic_dielectric_constant": 6.27, "static_dielectric_constant": 9.09, "mean_born_charges_e": {"Ge": 2.47, "P": 0.87, "S": -1.45, "Se": -1.23}}, "run_times": ["r²SCAN+rVV10 relaxation, perturbation theory with a field and Allen–Feldman sums in our DFT code (100 atoms): 691 s on 16 vCPUs (AMD EPYC)."]}